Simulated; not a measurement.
{"formula": "CoTi2O5", "space_group": "C2/c", "property": "electronic permittivity and Born charges", "method": {"name": "HSE06 perturbation theory, with the ions held, on the structure from r²SCAN+U (U = 2.3 eV on Co and 1.4 eV on Ti), in its magnetic order and averaged over that order's domains", "program": "dft", "known_error": "In our tests of HSE06 on 15 magnetic insulators, beside four in which it gave no value or didn't finish, the electronic permittivity was typically 6% from the measured one, and no crystal's mean error was much over 10%, except in two compounds of Eu, whose values were 20 and 51% too high."}, "notes": ["The indices and the reflectance, at normal incidence, hold well below the gap and above the vibrations, and the polarisability is by Clausius and Mossotti's relation. A single permittivity is a mean over directions, and the single index and the reflectance follow from the mean electronic permittivity. The principal indices are listed lowest first, and the birefringence is their spread.", "Tensors have x along a and y in the plane of a and b, and a Born tensor is that of the atom at its site's listed position, with a row for each direction of the field. An element's sites are numbered in the structure's order.", "The structure's stability wasn't tested in HSE06.", "The remaining notes are on the crystal's structure and ground state.", "In our tests on oxides, the gap in r²SCAN with a U missed measured ones by 0.5 eV on average, and was about as often too wide as too narrow.", "r²SCAN+U can choose the wrong magnetic order, or give one to a crystal that really has none."], "structure": {"cell": {"a": 10.023, "b": 5.147, "c": 7.046, "beta": 110.52}, "sites": [["Co", "4a", 0, 0, 0], ["Ti", "8f", 0.1333, 0.4846, 0.2182], ["O", "4e", 0, 0.2163, 0.25], ["O", "8f", 0.086, 0.3569, 0.944], ["O", "8f", 0.1946, 0.1735, 0.6656]], "relaxed_in": "r²SCAN+U (U = 2.3 eV on Co and 1.4 eV on Ti)", "starting_structure": "a calculated one from the Open Quantum Materials Database"}, "values": {"electronic_permittivity": 5.29, "refractive_index": 2.3, "principal_refractive_indices": [2.265, 2.28, 2.356], "birefringence": 0.091, "reflectance_below_the_gap": 0.155, "electronic_polarisability_Å3_per_formula_unit": 12.0, "electronic_permittivity_tensor": [[5.55, 0, -0.02], [0, 5.13, 0], [-0.02, 0, 5.2]], "born_charges_e": [{"site": "Co", "mean": 2.28, "tensor": [[2.15, -0.34, 0.07], [-0.26, 2.59, 0.23], [0.23, -0.02, 2.1]]}, {"site": "Ti", "mean": 5.55, "tensor": [[5.99, 0.59, -0.14], [-0.16, 5.06, -0.48], [-0.22, 0.72, 5.6]]}, {"site": "O1", "mean": -2.52, "tensor": [[-3.04, 0, 0.51], [0, -2.54, 0], [0.57, 0, -1.97]]}, {"site": "O2", "mean": -2.73, "tensor": [[-2.27, -0.29, 0.72], [-0.25, -1.9, 0.39], [0.62, 0.11, -4.04]]}, {"site": "O3", "mean": -2.7, "tensor": [[-3.28, 1.66, -0.87], [1.49, -3.19, 0.22], [-0.8, 0.14, -1.63]]}]}, "ground_state": {"method": "r²SCAN+U", "program": "dft", "energy_above_hull_meV_per_atom": 25, "magnetic_order": "antiferromagnetic"}, "notes_on_the_results": {"notes": ["The remaining notes are on the crystal's structure and ground state.", "The crystal lies 25 meV per atom above another structure of this formula, one from the Materials Project in space group Cmcm."]}, "run_times": {"this_property": ["HSE06 single point (32 atoms, 18 k-points, spin-polarised): 19 min on 16 vCPUs (Intel Xeon).", "HSE06 DFPT permittivity and Born charges with their ground state (32 atoms, 18 k-points, further k-points of its own for the field's response, spin-polarised): 5.0 min on 32 vCPUs (AMD EPYC).", "Together these used 7.8 vCPU-hours."]}}